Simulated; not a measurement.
{"formula": "Li2CuW2O8", "space_group": "P-1", "property": "relaxed structure and formation energy", "method": {"name": "r²SCAN", "program": "dft", "known_error": "On oxides and halides in our tests, it missed measured formation enthalpies by 0.07 eV per atom and volumes by 1% on average. Its competing phases and elements may have used any of our builds. Put on one zero, their energies agreed within 0.13 meV per atom in nine of ten, but about one magnetic run in fifty ended in another state."}, "notes": ["A learned potential took the relaxation's first steps, and DFT finished it. No distortion of lower symmetry was looked for, except any that an order of spins or orbitals brings, so the crystal may be unstable against one.", "The values with spin–orbit coupling rest on a further run, with no atom moved and the spins started along c. All the others leave it out.", "The hull is built from a list of measured and predicted phases of these elements, in the same method. Most of those were relaxed by a learned potential and then loosely by DFT, which in a few left the potential's cell as it was.", "In our tests the cohesive energies of 22 transition metals missed by 0.4 eV per atom on average, and a compound carries its elements' errors in proportion.", "A label such as O1 counts that element's sites, in the structure's order.", "The formation energy is relative to bcc Li, fcc Cu, bcc W and O₂ molecules.", "Our list of phases has no other structure of this formula, so none was compared.", "Its gap is called direct or indirect in the zone of the magnetic cell, which is twice as large as the crystal's primitive cell and folds its bands.", "r²SCAN can choose the wrong magnetic order, or give one to a crystal that really has none."], "caution": "Some of these results are doubtful; see the notes after them.", "structure": {"cell": {"a": 4.992, "b": 5.451, "c": 5.873, "alpha": 71.35, "beta": 85.11, "gamma": 66.62}, "sites": [["Li", "2i", 0.4394, 0.0782, 0.2272], ["Cu", "1a", 0, 0, 0], ["W", "2i", 0.2243, 0.5395, 0.6616], ["O", "2i", 0.1599, 0.2926, 0.4309], ["O", "2i", 0.223, 0.229, 0.9102], ["O", "2i", 0.2603, 0.7511, 0.8234], ["O", "2i", 0.3549, 0.721, 0.3556]], "relaxed_in": "r²SCAN", "before_relaxation": {"source": "a measured one from the Crystallography Open Database", "space_group": "P-1", "cell": {"a": 4.967, "b": 5.497, "c": 5.888, "alpha": 70.72, "beta": 85.99, "gamma": 66.04}, "sites": [["Li", "2i", 0.443, 0.073, 0.236], ["Cu", "1a", 0, 0, 0], ["W", "2i", 0.2268, 0.5381, 0.6615], ["O", "2i", 0.164, 0.2878, 0.4381], ["O", "2i", 0.2221, 0.2314, 0.911], ["O", "2i", 0.2623, 0.7495, 0.819], ["O", "2i", 0.3479, 0.7218, 0.3494]]}}, "values": {"formation_energy_eV_per_atom": -2.142, "energy_above_hull_meV_per_atom": 0, "cohesive_energy_eV_per_atom": 5.66, "band_gap_eV": 1.46, "gap_is_direct": false, "least_direct_gap_eV": 1.51, "density_g_per_cm3": 6.85, "volume_Å3_per_atom": 10.68, "magnetic_order": "antiferromagnetic", "kind_of_order_is_decided_in_this_method": true, "net_moment_μB_per_formula_unit": 0.0, "formation_energy_with_spin_orbit_eV_per_atom": -2.134, "band_gap_with_spin_orbit_eV": 1.46, "dimensions_of_bonding": 3, "is_polar": false, "nearest_neighbours_Å": {"W–O": 1.78, "Cu–O": 1.91, "Li–O": 1.99}, "neighbours": {"Li": "6 O (5 at 1.99 to 2.17 and 1 at 2.65 Å) [LiO₆ octahedron, uneven bonds, angles 69 to 105°]", "Cu": "6 O (2 at 1.91, 2 at 1.97 and 2 at 2.51 Å) [CuO₆ octahedron, uneven bonds, angles 85 to 95°]", "W": "6 O (5 at 1.78 to 2.03 and 1 at 2.31 Å) [WO₆ octahedron, uneven bonds, angles 74 to 103°]", "O1": "2 W at 1.81 and 2.31 Å and 2 Li at 2.01 and 2.65 Å", "O2": "1 W at 1.85 Å, 1 Cu at 1.91 Å and 2 Li at 1.99 and 2.17 Å", "O3": "1 W at 1.78 Å, 1 Cu at 1.97 Å and 1 Li at 2.01 Å", "O4": "2 W at 1.95 and 2.03 Å, 1 Li at 2.05 Å and 1 Cu at 2.51 Å"}, "shortest_distances_of_other_pairs_Å": {"Li–Cu": 2.89, "Li–W": 2.98, "Li–Li": 3.0, "W–W": 3.17, "Cu–W": 3.48}, "lowest_mixture_of_other_formulas": [{"formula": "Li2W2O7", "space_group": "P-1", "share_of_atoms": 0.846, "formation_energy_eV_per_atom": -2.385, "structure_is_from": "the Materials Project"}, {"formula": "CuO", "space_group": "C2/c", "share_of_atoms": 0.154, "formation_energy_eV_per_atom": -0.771, "structure_is_from": "the Materials Project"}], "energy_above_that_mixture_meV_per_atom": -5}, "measured": ["Measured at an unlisted temperature: a = 4.967 Å, b = 5.497 Å, c = 5.888 Å, α = 70.72°, β = 85.99° and γ = 66.04° (Álvarez-Vega et al., Chemistry of Materials 13, 3871, 2001; COD 4002305). The relaxed volume is 0.4% larger. In the measured cell, the relaxed fractional coordinates put every atom within 0.06 Å of its measured place.", "The measured magnetic order is antiferromagnetic, collinear, doubling the 5.5 Å axis, at 1.5 K, by neutron diffraction, on a polycrystal (Ranjith et al., arXiv:1412.5578, 2014).", "The measured ordered moment of its Cu atoms is 0.65 μB, at 1.5 K, by neutron diffraction, on a polycrystal (Ranjith et al., arXiv:1412.5578, 2014).", "The measured Néel temperature is 3.9 K, by heat capacity, on a polycrystal (Ranjith et al., arXiv:1412.5578, 2014).", "The measured Weiss temperature is about −12 K, from the susceptibility above 80 K, on a polycrystal (Ranjith et al., arXiv:1412.5578, 2014).", "A real order can be non-collinear, or repeat over a longer distance than any of the few arrangements that are calculated.", "An ordered moment that is measured by neutrons includes the orbital part, and in an antiferromagnet is lowered by zero-point fluctuations of the spins, while a calculated one is the spin within a sphere.", "Measured: volume 10.64 Å³/atom (diffraction)."], "notes_on_the_results": {"notes": ["Through its 6 O, Li shares a face with 1 W, edges with 2 Li and 2 Cu, and corners with 6 W. Through its 6 O, Cu shares edges with 4 Li, and corners with 8 W. Through its 6 O, W shares a face with 1 Li, edges with 2 W, and corners with 6 Li and 4 Cu.", "The relaxed crystal is itself among the listed phases, one from the Materials Project, and the Materials Project or the COD lists a sample in its space group.", "Without a U, the gap in r²SCAN of a compound with moments on an open d shell can be several times too narrow."]}, "run_times": {"relaxation_and_ground_state": ["r²SCAN single point, 6 runs (13 atoms): from 8 s (72 k-points, light settings) to 16 s (80 k-points, spin-polarised, light settings) on 4 vCPUs (AMD EPYC), summing to 83 s.", "r²SCAN single point, 10 runs (spin-polarised): from 7 s (26 atoms, 40 k-points, light settings) to 22 s (26 atoms, 168 k-points) on 16 vCPUs (AMD EPYC), summing to 2.0 min.", "r²SCAN relaxation (13 atoms, 72 k-points, spin-polarised, 7 steps): 12 s on 16 vCPUs (AMD EPYC).", "r²SCAN single point with band energies, 3 runs (26 atoms, spin-polarised): from 8 s (24 k-points, bands at 13 k-points) to 44 s (168 k-points, bands at 146 k-points) on 16 vCPUs (AMD EPYC), summing to 82 s.", "r²SCAN+SOC single point with band energies (26 atoms, 24 k-points, bands at 13 k-points): 2.6 min on 16 vCPUs (Intel Xeon).", "Together these used 1.7 vCPU-hours."]}}